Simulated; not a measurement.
{"fragment": "SiH3F", "formula": "SiH3F", "face": "PtSi(011)", "about": "Part of a network of reactions for the thermal atomic layer deposition of PtSi on itself. The slab was cut from the crystal at rev-vdW-DF2's lattice (a = 5.657, b = 3.626, c = 5.967 Å), and is 8.2 Å thick, with its lowest 50% of atoms held and Si outermost. In rev-vdW-DF2 it had the lowest surface energy of 37 endings of 9 low-index faces that aren't polar, each in its smallest cell, at chemical potentials midway between those of the film's equilibria with its two neighbouring solids. In rev-vdW-DF2's tests of this slab with Cl, CO and an adatom, a finer k-mesh than the energies' moved an energy of adsorption by up to 0.02 eV (1.4%), and more held layers by 0.11 eV (9.7%), where the percentages are of those energies' mean size.", "method": "Plane-wave PAW DFT. rev-vdW-DF2 made the structures and vibrations, from starts that learned potentials proposed, and r²SCAN+rVV10, optB88-vdW and RPBE are single points on those structures. optB88-vdW is close kin to rev-vdW-DF2, so their agreement shows little, and RPBE has no dispersion, so it binds large fragments too weakly. A star marks what is adsorbed. Each fragment is alone in its cell on a clean face, where a film that grows is crowded and rough. Energies are electronic, with no zero-point energy unless they say so. The slab is Pt48Si48, with its lowest 48 atoms held, in a cell of 1.58 nm² by 25 Å, with a dipole correction. Its k-mesh is 2×2 shifted for structures and 2×2 shifted for energies, which are extrapolated from a Gaussian smearing of 0.2 eV. Each energy had a search for lower electronic states. rev-vdW-DF2's also tested for a magnet, and the other methods have spin only where it found one. Free molecules and solids were relaxed in rev-vdW-DF2 too, in cells and meshes of their own, and each method has one cutoff for them and the slab. Atoms count as bonded within 1.22 times the sum of their covalent radii plus 0.1 Å, and hollows of different stacking aren't told apart. Wavenumbers are with the slab held still, so by the reduced mass the stretch of a bond to one of its atoms is too low, by up to about half where that atom is much the lighter.", "search": "The learned potential PET-MAD relaxed 40 starts, which were made by bringing the free molecule down onto the face, so a form that lies behind a barrier isn't among them. It then tried 16 changes to the lowest. Another learned potential relaxed 96 more starts. DFT relaxed 5 of the proposed structures.", "known_errors": ["Against 9 binding energies of H, O and small molecules on Ru, Rh and Ir, derived from measurements, the mean absolute error was 0.33 eV (29% of the mean size) in rev-vdW-DF2, 0.49 (43%) in r²SCAN+rVV10, 0.33 (29%) in optB88-vdW and 0.29 (25%) in RPBE. In rev-vdW-DF2, all of them were too strong. RPBE's error is mostly that of NH₃ and two alkanes, which it binds too weakly or not at all. In rev-vdW-DF2, 7 differences between them of over 0.2 eV (0.61 on average) were 25% off, and 100% had the right sign. So rev-vdW-DF2 missed our pass mark (0.2 eV and 25%, with differences under 50% off and 85% right in sign). Trends between faces are barely tested. No measured case had a halogen, a precursor or a large ligand, or was on Mo or a compound.", "A random 75 early fragments were searched again, about three times as hard and from another seed. In rev-vdW-DF2 that found a state over 0.1 eV lower (3% of a mean formation energy) in 6 of them, by at most 0.8 eV. The larger ones among them had had about 50 to 65 starts on PET-MAD, where later ones have 112."], "adsorption_energy_eV": {"reaction": "SiH3F(g) → SiH3F*", "rev-vdW-DF2": -0.25, "r²SCAN+rVV10": -0.28, "optB88-vdW": -0.31, "RPBE": 0.13, "range": "0.44 eV, 181% of their mean size (0.06 eV without RPBE)", "signs": "differ, but only by RPBE's"}, "formation_energy_eV": {"reaction": "HF(g) + SiH4(g) → SiH3F* + H2(g)", "rev-vdW-DF2": -1.35, "r²SCAN+rVV10": -1.43, "optB88-vdW": -1.47, "RPBE": -0.84, "range": "0.63 eV, 50% of their mean size (0.12 eV without RPBE)", "signs": "agree"}, "desorption": {"about": "Whole, by detailed balance with an ideal gas, assuming that every collision sticks with no barrier, on 15 sites a nm². It may react sooner. The adsorbate's atoms vibrate harmonically on a rigid slab, with imaginary modes and those under 50 cm⁻¹ raised to that, which understates the entropy of what is loosely bound.", "°C": [200, 300, 400], "rev-vdW-DF2_zero_point_change_on_adsorbing_eV": 0.02, "free_energy_of_adsorption_at_10_Pa_eV": {"rev-vdW-DF2": [0.79, 0.99, 1.19], "r²SCAN+rVV10": [0.76, 0.96, 1.16], "optB88-vdW": [0.73, 0.93, 1.13]}, "log10_rate_constant_per_s": {"rev-vdW-DF2": [12.5, 12.7, 12.9], "r²SCAN+rVV10": [12.2, 12.5, 12.7], "optB88-vdW": [11.8, 12.2, 12.5], "range": [0.7, 0.5, 0.4]}, "unbound_at_this_structure_or_too_weakly_bound_for_a_rate_in": ["RPBE"]}, "in_rev-vdW-DF2": {"bonded": "no bond to the slab", "bonds_to_the_slab_Å": "none, and the nearest contact is 3.10 Å", "own_bonds_Å": {"F1–Si2": 1.61, "Si2–H3": 1.49, "Si2–H4": 1.49, "Si2–H5": 1.49}, "bader_charge_e": -0.04, "bader_charges_e": {"F1": -0.85, "Si2": 2.81, "H3": -0.67, "H4": -0.67, "H5": -0.67}, "work_function_eV": {"clean": 5.07, "with_it": 5.32}, "largest_move_of_a_slab_atom_Å": 0.01, "wavenumbers_cm-1": "24 29 49 67 83 128 705 708 831 902 907 932 2149 2163 2170", "poses_and_their_eV_above_it_on_the_structures_mesh": [["no bond to the slab", 0.0], ["no bond to the slab", 0.03]], "structure_Å": "F1 0.00 0.00 4.32; Si2 0.27 -0.21 2.74; H3 0.55 1.12 2.13; H4 1.44 -1.12 2.59; H5 -0.96 -0.82 2.14"}, "run_times": ["a search for a fragment's poses with the learned potential PET-MAD (101 atoms): 190 s on 16 vCPUs (AMD EPYC).", "relaxations with a learned potential, and not DFT (101 atoms): 11 s on one shared H100.", "rev-vdW-DF2 relaxation of a slab, 6 runs (96 to 101 atoms): 43 to 756 s each on 16 vCPUs (AMD EPYC, Intel Xeon).", "rev-vdW-DF2 single point on a slab, with a search for lower electronic states, 3 runs (96 to 101 atoms): 25 to 403 s each on 16 vCPUs (AMD EPYC, Intel Xeon).", "r²SCAN+rVV10 single point on a slab, with a search for lower electronic states, 2 runs (96 to 101 atoms): 137 to 146 s each on 16 vCPUs (AMD EPYC).", "optB88-vdW single point on a slab, with a search for lower electronic states, 2 runs (96 to 101 atoms): 42 to 48 s each on 16 vCPUs (AMD EPYC).", "RPBE single point on a slab, with a search for lower electronic states, 2 runs (96 to 101 atoms): 25 to 56 s each on 16 vCPUs (AMD EPYC, Intel Xeon).", "rev-vdW-DF2 force constants of an adsorbate by finite differences in the DFT code (101 atoms): 2,149 s on 16 vCPUs (Intel Xeon)."]}